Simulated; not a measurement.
{"formula": "SmBi", "space_group": "Fm-3m", "property": "Bader charges", "method": {"name": "r²SCAN+rVV10, with Bader's analysis of the density", "program": "our DFT code", "known_error": "In our tests on ten compounds of lanthanides with 4f in the core, our DFT code's charge on the lanthanide was 0.03 to 0.08 e higher than VASP's, and no other element's differed by more."}, "notes": ["A Bader charge is not an oxidation state: in a salt it's usually smaller, and in an alloy it also counts how the atoms share the space.", "Our own script averages the atoms' charges, and gives any maximum of the density on a bond between two like atoms of a non-metal or metalloid to those atoms.", "Electrons between the atoms, as in an electride, count as an atom's unless the density has a maximum there.", "The values leave out spin–orbit coupling.", "The remaining notes are on the crystal's structure and ground state.", "Sm is calculated as trivalent, with its 4f electrons held in the core, so their moment and levels are left out. Its PAW file is pslibrary's, regenerated with an added f projector that was set by agreement with VASP.", "The ground state's values with spin–orbit coupling are our DFT code's without it, plus the changes that VASP finds in r²SCAN, since our DFT code can't add it with our PAW files that hold 4f electrons in the core."], "values": {"mean_charges_e": {"Sm": 1.56, "Bi": -1.56}, "mean_basin_volumes_Å3": {"Sm": 21.2, "Bi": 44.0}}, "structure": {"cell": {"a": 6.387}, "sites": [["Sm", "4a", 0, 0, 0], ["Bi", "4b", 0.5, 0.5, 0.5]], "relaxed_in": "r²SCAN+rVV10", "starting_structure": "a measured one from the Crystallography Open Database"}, "ground_state": {"method": "r²SCAN+rVV10", "program": "our DFT code", "energy_above_hull_meV_per_atom": 0, "magnetic_order_without_4f_moments": "none"}, "run_times": {"this_property": ["Our DFT code, r²SCAN+rVV10 single point with Bader charges (2 atoms, 15×15×15 k-mesh): 7 s on 4 vCPUs (AMD EPYC)."]}}